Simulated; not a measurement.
{"formula": "Ni2Fe3Cr(PO4)6", "space_group": "R3", "property": "relaxed structure and formation energy", "method": {"name": "r²SCAN+U (U = 2.4 eV on Ni, 2.5 eV on Fe and 1 eV on Cr)", "program": "dft", "known_error": "On oxides and halides with a U in our tests, it missed measured formation enthalpies by 0.03 eV per atom and volumes by 1% on average. Its competing phases and elements may have used any of our builds. Put on one zero, their energies agreed within 0.13 meV per atom in nine of ten, but about one magnetic run in fifty ended in another state."}, "notes": ["A learned potential took the relaxation's first steps, and DFT finished it. No distortion of lower symmetry was looked for, except any that an order of spins or orbitals brings, so the crystal may be unstable against one.", "The hull is built from a list of measured and predicted phases of these elements, in the same method. Most of those were relaxed by a learned potential and then loosely by DFT, which in a few left the potential's cell as it was.", "The energies of the metals with a U, and of O₂, F₂ and Cl₂, each have a shift that is fitted to measured formation enthalpies.", "A label such as Ni1 counts that element's sites, in the structure's order.", "The formation energy is relative to Ni's fitted energy, Fe's fitted energy, Cr's fitted energy, black P (measured enthalpies usually start from red P or else from white P, which lies higher) and O₂'s fitted energy.", "In our tests on oxides, the gap in r²SCAN with a U missed measured ones by 0.5 eV on average, and was about as often too wide as too narrow.", "r²SCAN+U can choose the wrong magnetic order, or give one to a crystal that really has none."], "caution": "Some of these results are doubtful; see the notes after them.", "values": {"formation_energy_eV_per_atom": -2.11, "energy_above_hull_meV_per_atom": 42, "band_gap_eV": 0.34, "gap_is_direct": true, "least_direct_gap_eV": 0.34, "density_g_per_cm3": 3.54, "volume_Å3_per_atom": 11.8, "magnetic_order": "ferrimagnetic", "kind_of_order_is_decided_in_this_method": false, "net_moment_μB_per_formula_unit": 6.0, "dimensions_of_bonding": 3, "is_polar": true, "nearest_neighbours_Å": {"P–O": 1.5, "Cr–O": 1.83, "Fe–O": 1.91, "Ni–O": 2.09}, "neighbours": {"Ni1": "6 O (3 at 2.12 and 3 at 2.14 Å)", "Ni2": "6 O (3 at 2.09 and 3 at 2.10 Å) [NiO₆ octahedron, angles 76 to 105°]", "Fe1 and Fe3": "6 O at 1.91 to 2.06 Å [FeO₆ octahedron, angles 79 to 100°]", "Fe2": "6 O (3 at 1.93 and 3 at 2.10 Å) [FeO₆ octahedron, angles 76 to 100°]", "Cr": "6 O (3 at 1.83 and 3 at 1.94 Å) [CrO₆ octahedron, angles 79 to 97°]", "P1 and P2": "4 O at 1.50 to 1.57 Å", "O1, O5 and O6": "1 P at 1.50 to 1.51 Å and 1 Fe at 1.91 to 1.93 Å (P–O–Fe 151 to 152°)", "O2": "1 P at 1.57 Å and 1 Cr at 1.83 Å (P–O–Cr 155°)", "O3": "1 P at 1.57 Å, 1 Cr at 1.94 Å and 1 Ni at 2.14 Å", "O4, O7 and O8": "1 P at 1.54 Å, 1 Ni at 2.09 to 2.12 Å and 1 Fe at 2.05 to 2.10 Å"}, "shortest_distances_of_other_pairs_Å": {"Ni–Fe": 2.87, "Ni–Cr": 2.91}, "lowest_mixture_of_other_formulas": [{"formula": "FePO4", "space_group": "P-1", "share_of_atoms": 0.5, "formation_energy_eV_per_atom": -2.197, "structure_is_from": "the Materials Project"}, {"formula": "Ni2P2O7", "space_group": "P2_1/c", "share_of_atoms": 0.306, "formation_energy_eV_per_atom": -2.1, "structure_is_from": "the Materials Project"}, {"formula": "CrPO4", "space_group": "Imma", "share_of_atoms": 0.167, "formation_energy_eV_per_atom": -2.47, "structure_is_from": "the Materials Project"}, {"formula": "O2", "share_of_atoms": 0.028}], "energy_above_that_mixture_meV_per_atom": 42}, "structure": {"cell": {"a": 8.515, "c": 20.294}, "sites": [["Ni", "3a", 0, 0, -0.0005], ["Ni", "3a", 0, 0, 0.5003], ["Fe", "3a", 0, 0, 0.1427], ["Fe", "3a", 0, 0, 0.3557], ["Fe", "3a", 0, 0, 0.642], ["Cr", "3a", 0, 0, 0.8562], ["P", "9b", 0.0387, 0.369, 0.9149], ["P", "9b", 0.0401, 0.6684, 0.4153], ["O", "9b", -0.0068, 0.1964, 0.3109], ["O", "9b", 0.0095, 0.8186, 0.8111], ["O", "9b", 0.0103, 0.1721, 0.9211], ["O", "9b", 0.0232, 0.8371, 0.428], ["O", "9b", 0.1455, 0.4602, 0.8535], ["O", "9b", 0.1466, 0.6834, 0.3544], ["O", "9b", 0.1646, 0.4838, 0.2396], ["O", "9b", 0.1668, 0.685, 0.7402]], "relaxed_in": "r²SCAN+U (U = 2.4 eV on Ni, 2.5 eV on Fe and 1 eV on Cr)", "before_relaxation": {"source": "a calculated one from the Materials Project", "space_group": "R3", "cell": {"a": 8.614, "c": 20.551}, "sites": [["Ni", "3a", 0, 0, 0], ["Ni", "3a", 0, 0, 0.4992], ["Fe", "3a", 0, 0, 0.1429], ["Fe", "3a", 0, 0, 0.3545], ["Fe", "3a", 0, 0, 0.6429], ["Cr", "3a", 0, 0, 0.8569], ["P", "9b", 0.0363, 0.3695, 0.9149], ["P", "9b", 0.0381, 0.6668, 0.4154], ["O", "9b", 0.0031, 0.2016, 0.3101], ["O", "9b", 0.0092, 0.8127, 0.811], ["O", "9b", 0.0129, 0.176, 0.9223], ["O", "9b", 0.0196, 0.8354, 0.4263], ["O", "9b", 0.1403, 0.4623, 0.8534], ["O", "9b", 0.1417, 0.6761, 0.3545], ["O", "9b", 0.1645, 0.488, 0.2395], ["O", "9b", 0.1666, 0.6815, 0.7406]]}}, "notes_on_the_results": {"notes": ["Through its 6 O, Ni1 shares faces with 1 Fe and 1 Cr, and corners with 6 P. Through its 6 O, Ni2 shares faces with 2 Fe, and corners with 6 P. Through its 6 O, each Fe shares a face with 1 Ni, and corners with 6 P. Through its 6 O, Cr shares a face with 1 Ni, and corners with 6 P. Through its 4 O, each P shares corners with 2 Ni, 3 Fe and 1 Cr.", "The FePO₄ in the mixture lies 17 meV per atom below a measured form, which is in space group P3_121 (COD 1518115).", "No other structure of this formula was found to lie lower.", "The magnetic order is undecided, since the lowest states are too close to rank with confidence.", "The gap depends on the order: in r²SCAN+U and on the same k-points, another state, with opposed spins and no net moment, has a gap that is 0.05 eV wider.", "Occupations of the d shells' natural orbitals, out of 1 for each spin, with U = 1 eV on Cr and 2.5 eV on Fe and 2.4 eV on Ni: Ni1, majority 1.00 × 3, 0.99 × 2 and minority 1.00 × 2, 0.99, 0.11 × 2; Ni2, majority 1.00 × 5 and minority 0.99 × 3, 0.11 × 2; Fe1, majority 1.00, 0.99 × 4 and minority 0.22 × 2, 0.10 × 2, 0.07; Fe2, majority 1.00, 0.99 × 4 and minority 0.21 × 2, 0.11 × 2, 0.07. Other sites are left out.", "The electrons with a U may settle in several states, and this is the lowest that a search found in this cell.", "The band gap is direct, at Γ. Both edges of the gap belong to the majority spin."]}, "run_times": {"relaxation_and_ground_state": ["The learned potential PET-OMat, first guess at the structure, which DFT may not use (36 atoms): 16 s on 4 vCPUs (AMD EPYC).", "r²SCAN+U single point, 65 runs (spin-polarised): from 15 s (36 atoms, 50 k-points, light settings) to 77 s (72 atoms, 32 k-points, light settings) on 16 vCPUs (AMD EPYC), summing to 34 min.", "r²SCAN+U single point, 4 runs (36 atoms, 16 k-points, spin-polarised, light settings): 19 to 47 s each on 4 vCPUs (AMD EPYC), summing to 2.2 min.", "r²SCAN+U search for the lowest filling of the orbitals, 2 runs (36 atoms, 9 k-points, spin-polarised, light settings): 45 s to 8.8 min each on 4 vCPUs (AMD EPYC).", "r²SCAN+U relaxation, 2 runs (36 atoms, 50 k-points, spin-polarised): 32 s (6 steps) and 58 s (8 steps) on 16 vCPUs (AMD EPYC).", "r²SCAN+U single point (36 atoms, 50 k-points, light settings): 54 s on 16 vCPUs (AMD EPYC).", "r²SCAN+U single point with band energies, 3 runs (36 atoms, 98 k-points, spin-polarised): from 34 s (bands at 19 k-points) to 99 s (bands at 71 k-points) on 16 vCPUs (AMD EPYC), summing to 3.1 min.", "Together these used 11 vCPU-hours."]}}